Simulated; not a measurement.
{"material": "amorphous SiO₂/largely crystalline HfO₂ with an oxide layer of U", "family": "dipole layers between amorphous silica and largely crystalline hafnia", "design": {"dopant": "U", "codopant": null, "share": 50}, "added_cations_1e14_per_cm2": {"U": 7.26}, "method": "Learned potentials made this structure. NEP89 quenched the two films, and PET-MAD relaxed them, and then, with every mass set to 25 u, melted the middle of the stack at 5000 K, held it at 3200 K for 4.5 ps, cooled it to 1400 K in 9 ps and then to 100 K, and relaxed it. r²SCAN at 500 eV (PAW, Γ point, dipole correction) then relaxed it for up to 12 steps, towards 0.12 eV/Å. Atoms tagged 0 stayed where the potentials put them, and those tagged 2 moved as one body. The undoped stacks' and crystalline oxides' values were calculated beforehand in the DFT code, with the same PAW files. A threshold shift is the vacuum step of a blank, which is the same stack with a layer of HfO₂, less this stack's.", "check_against_measurements": "This method missed its check: for six elements, differences between mean shifts were 0.32 V off, where 0.25 was allowed and predicting no change gives 0.44. That supports a large change's direction, and not its size. The other quantities are unchecked. No measured shift was compared for U.", "limits": "There is no silicon channel, gate metal or fixed charge, and the layer was put at the interface by hand. The potentials have no explicit long-range electrostatics. PET-MAD's energies favour large dipoles more than r²SCAN's do, so it probably exaggerates differences between layers. The slab's free faces can set its gap. The melt's height is fixed by an assumed volume for each oxide, which the added thickness mostly repeats.", "note": "This is one small glass. Its step scatters from glass to glass by 0.6 to 1.2 V, depending on the layer, so only the mean of many is a prediction. A state's shares are as the DFT code divides it among the atoms, and another division would give other shares.", "zero_of_the_shifts": "The blank only adds HfO₂ to HfO₂, which should shift nothing, yet its vacuum step lies 0.26 ± 0.05 V from that of the stack with no layer, for an unknown cause. So the zero of these shifts is unsure by about that much, and those from the blank were mostly more negative than the measured ones.", "threshold_shift_of_all_cells_V": {"mean": -0.264, "standard_error": 0.067, "cells": 119, "mean_from_the_stack_with_no_layer": -0.005}, "r2SCAN": {"vacuum_step_hafnia_less_silica_eV": -1.355, "slab_gap_eV": 1.243, "highest_filled_state_shares": {"O": 0.95, "Si": 0.0, "Hf": 0.05, "U": 0.0}, "lowest_empty_state_shares": {"O": 0.13, "Si": 0.0, "Hf": 0.01, "U": 0.86}, "threshold_shift_V": -0.146, "largest_force_left_eV_per_angstrom": 0.891, "dopants": {"U": {"effective_coordination_number": 5.19, "oxygen_bond_angstrom": 2.061, "share_of_its_oxygens_on_Si": 0.21, "share_of_its_oxygens_on_Hf": 0.58}}, "Si_O_Si_bridges": 42, "oxygens_on_one_Si": 12, "O_O_bonds": 0}, "structure_from_the_learned_potentials": {"cell_angstrom": [10.5, 10.5, 31.0], "elements": "O Si O O O O Si O O O Si O O O Si O O Si O Si O Si O O O Si O Si Si O Si Si O O O O Si O O O O O Si O O O O O Si Si Si Si O O O O O O O O Si O O Si Si Si O O Si O Si O O Hf O Hf Hf Hf Hf O Hf O Hf Hf O O Hf O Hf O Hf O Hf O O Hf O O O Hf O Hf O O O O O O O O O O Hf O O O O O O O O O O O Hf Hf Hf O Hf O O Hf O O O O Hf O Hf O Hf O O O O O O O U O O O U U O O O O O O O O U O O U U O O O U U O O O O", "tags": "01010000100110100100010101110100001000111101111011010101101111101001001111221122122112121211222211111221222112212122211112221221111212111222212111111111111111111111111111111111", "positions_angstrom": [[2.121, 7.28, 5.39], [6.489, 8.487, 10.092], [10.264, 1.556, 8.125], [5.615, 2.684, 13.386], [2.691, 8.242, 7.879], [8.355, 8.876, 6.944], [4.831, 10.38, 6.274], [0.05, 10.174, 6.164], [5.808, 1.652, 11.046], [6.27, 8.581, 8.512], [0.687, 0.964, 6.901], [8.896, 0.909, 11.192], [1.499, 2.641, 10.07], [10.127, 7.461, 5.761], [0.94, 8.164, 11.48], [0.096, 8.623, 8.177], [5.405, 4.219, 6.54], [5.389, 5.626, 10.38], [1.073, 3.748, 7.73], [0.381, 2.865, 8.884], [3.674, 9.359, 5.695], [0.676, 3.735, 11.025], [3.021, 3.514, 5.867], [10.108, 8.65, 14.922], [0.8, 4.905, 5.406], [5.654, 1.986, 14.843], [6.572, 3.012, 15.741], [6.289, 2.935, 11.939], [0.868, 6.426, 5.974], [5.96, 4.301, 11.121], [1.425, 3.586, 6.154], [3.498, 0.993, 8.496], [4.831, 1.484, 5.8], [4.603, 10.494, 7.866], [7.869, 3.003, 12.241], [6.742, 6.724, 6.783], [9.913, 8.779, 6.714], [4.023, 2.496, 8.098], [3.536, 0.723, 10.08], [1.498, 5.017, 11.517], [8.007, 8.983, 10.34], [10.476, 2.938, 12.209], [6.857, 8.356, 7.026], [3.902, 5.823, 10.982], [4.242, 10.209, 17.54], [10.008, 3.897, 9.825], [6.278, 6.97, 10.634], [1.055, 6.288, 7.592], [2.948, 5.385, 12.228], [9.904, 7.287, 14.012], [1.317, 7.613, 8.482], [8.796, 9.818, 11.469], [0.813, 2.128, 5.751], [3.053, 6.625, 13.313], [2.126, 0.716, 7.644], [2.09, 9.692, 14.263], [4.218, 0.149, 12.641], [6.137, 9.443, 6.03], [4.537, 3.057, 18.133], [1.175, 7.378, 10.07], [7.296, 8.402, 13.788], [9.41, 1.268, 13.73], [7.896, 9.667, 17.931], [5.452, 5.758, 7.153], [9.144, 2.037, 12.352], [3.242, 7.932, 6.362], [4.287, 6.706, 6.546], [5.782, 8.107, 13.229], [4.372, 2.923, 6.555], [5.309, 5.519, 8.76], [4.746, 0.424, 11.136], [5.427, 9.5, 10.748], [2.754, 4.485, 19.723], [6.169, 9.804, 16.651], [2.658, 3.412, 23.589], [4.409, 4.826, 24.075], [4.314, 1.104, 19.095], [9.687, 8.914, 17.09], [4.408, 10.073, 24.088], [6.163, 5.938, 23.795], [6.013, 3.818, 21.215], [9.657, 3.408, 23.593], [0.908, 4.823, 24.075], [2.041, 8.291, 18.537], [2.444, 8.716, 11.758], [2.658, 0.686, 23.792], [7.658, 0.671, 19.335], [4.407, 8.699, 25.56], [2.902, 8.586, 21.491], [7.904, 3.45, 25.548], [6.001, 8.954, 21.444], [8.581, 1.998, 17.998], [9.659, 2.157, 25.177], [2.658, 8.66, 23.605], [4.405, 3.454, 25.546], [0.909, 10.071, 24.088], [0.379, 7.256, 12.705], [0.177, 5.19, 19.066], [0.866, 9.672, 21.782], [1.064, 0.854, 20.074], [2.742, 9.853, 19.83], [7.91, 4.824, 24.078], [0.908, 6.258, 25.606], [9.714, 6.805, 21.206], [4.409, 1.015, 25.605], [6.156, 3.413, 23.591], [6.156, 8.661, 23.605], [7.052, 2.593, 19.93], [7.269, 8.672, 15.379], [0.909, 1.014, 25.607], [0.911, 3.452, 25.546], [5.593, 5.191, 19.753], [2.659, 7.405, 25.184], [4.601, 7.649, 21.012], [7.914, 6.257, 25.608], [9.658, 0.68, 23.797], [6.16, 0.686, 23.794], [1.827, 1.728, 21.539], [3.366, 6.745, 17.994], [7.99, 9.579, 12.862], [1.806, 7.452, 20.319], [9.66, 5.936, 23.79], [9.657, 8.657, 23.604], [4.408, 6.259, 25.604], [2.975, 0.077, 15.969], [7.907, 10.071, 24.09], [6.159, 2.162, 25.176], [6.196, 1.19, 17.843], [2.793, 3.456, 21.468], [9.463, 0.217, 20.241], [1.593, 1.491, 15.415], [2.659, 2.162, 25.174], [10.214, 2.754, 20.261], [2.657, 5.938, 23.79], [0.02, 8.863, 18.998], [1.019, 4.614, 21.92], [0.168, 0.228, 14.774], [7.909, 1.012, 25.61], [9.66, 7.404, 25.184], [0.909, 8.699, 25.56], [6.16, 7.407, 25.186], [8.136, 5.029, 19.13], [7.904, 8.698, 25.562], [2.364, 1.597, 18.784], [4.104, 1.836, 15.361], [10.36, 9.366, 11.428], [10.22, 6.056, 14.996], [4.484, 2.4, 20.783], [6.983, 6.591, 18.662], [0.811, 7.163, 17.205], [7.529, 7.935, 20.263], [0.893, 3.829, 14.464], [9.778, 4.554, 20.774], [7.207, 3.258, 17.63], [1.865, 4.435, 16.969], [6.253, 5.063, 17.303], [1.553, 9.596, 16.999], [5.904, 10.405, 20.022], [4.358, 4.646, 22.048], [9.067, 4.121, 16.68], [4.384, 9.15, 15.256], [5.878, 7.883, 17.838], [9.594, 8.727, 21.07], [9.704, 0.241, 16.41], [7.92, 9.73, 21.99], [10.342, 5.492, 16.994], [3.74, 8.695, 13.363], [8.7, 7.047, 17.401], [4.093, 4.477, 15.783], [3.309, 4.04, 13.033], [2.569, 3.648, 15.025], [3.798, 4.858, 18.102], [8.35, 7.168, 13.542], [7.878, 4.581, 21.863], [4.36, 9.977, 22.063], [6.314, 0.554, 15.088]]}, "structure_after_r2SCAN": {"cell_angstrom": [10.5, 10.5, 31.0], "elements": "O Si O O O O Si O O O Si O O O Si O O Si O Si O Si O O O Si O Si Si O Si Si O O O O Si O O O O O Si O O O O O Si Si Si Si O O O O O O O O Si O O Si Si Si O O Si O Si O O Hf O Hf Hf Hf Hf O Hf O Hf Hf O O Hf O Hf O Hf O Hf O O Hf O O O Hf O Hf O O O O O O O O O O Hf O O O O O O O O O O O Hf Hf Hf O Hf O O Hf O O O O Hf O Hf O Hf O O O O O O O U O O O U U O O O O O O O O U O O U U O O O U U O O O O", "tags": "01010000100110100100010101110100001000111101111011010101101111101001001111221122122112121211222211111221222112212122211112221221111212111222212111111111111111111111111111111111", "positions_angstrom": [[2.121, 7.28, 5.39], [6.489, 8.476, 10.085], [10.264, 1.556, 8.125], [5.602, 2.652, 13.411], [2.691, 8.242, 7.879], [8.355, 8.876, 6.944], [4.831, 10.38, 6.274], [0.05, 10.174, 6.164], [5.779, 1.637, 11.072], [6.27, 8.581, 8.512], [0.687, 0.964, 6.901], [8.906, 0.922, 11.156], [1.487, 2.618, 10.086], [10.127, 7.461, 5.761], [0.923, 8.169, 11.494], [0.096, 8.623, 8.177], [5.405, 4.219, 6.54], [5.391, 5.623, 10.376], [1.073, 3.748, 7.73], [0.381, 2.865, 8.884], [3.674, 9.359, 5.695], [0.673, 3.72, 11.03], [3.021, 3.514, 5.867], [10.123, 8.632, 14.797], [0.8, 4.905, 5.406], [5.791, 1.943, 14.848], [6.82, 2.915, 15.665], [6.262, 2.923, 11.945], [0.868, 6.426, 5.974], [5.951, 4.294, 11.132], [1.425, 3.586, 6.154], [3.498, 0.993, 8.496], [4.831, 1.484, 5.8], [4.603, 10.494, 7.866], [7.845, 2.99, 12.246], [6.742, 6.724, 6.783], [9.913, 8.779, 6.714], [4.023, 2.496, 8.098], [3.523, 0.711, 10.085], [1.529, 4.974, 11.534], [8.014, 8.971, 10.33], [10.467, 2.957, 12.242], [6.857, 8.356, 7.026], [3.907, 5.801, 10.991], [4.615, 10.212, 17.556], [10.013, 3.896, 9.836], [6.284, 6.962, 10.639], [1.055, 6.288, 7.592], [2.956, 5.387, 12.24], [9.846, 7.26, 13.908], [1.317, 7.613, 8.482], [8.763, 9.836, 11.456], [0.813, 2.128, 5.751], [3.046, 6.646, 13.286], [2.126, 0.716, 7.644], [2.109, 9.683, 14.499], [4.198, 0.116, 12.656], [6.137, 9.443, 6.03], [5.178, 3.089, 18.014], [1.22, 7.423, 10.086], [7.257, 8.394, 13.708], [9.399, 1.258, 13.697], [8.203, 9.569, 17.89], [5.452, 5.758, 7.153], [9.132, 2.043, 12.325], [3.242, 7.932, 6.362], [4.287, 6.706, 6.546], [5.712, 8.119, 13.235], [4.372, 2.923, 6.555], [5.309, 5.519, 8.76], [4.73, 0.393, 11.139], [5.432, 9.491, 10.748], [3.282, 4.431, 19.489], [6.42, 9.73, 16.667], [3.008, 3.426, 23.456], [4.758, 4.841, 23.942], [4.972, 1.293, 18.923], [9.96, 8.864, 17.018], [4.758, 10.088, 23.955], [6.512, 5.953, 23.662], [6.41, 3.778, 21.184], [10.006, 3.423, 23.46], [1.258, 4.838, 23.942], [1.995, 7.772, 18.659], [2.366, 8.806, 11.902], [3.007, 0.701, 23.659], [8.14, 0.669, 19.258], [4.756, 8.714, 25.427], [3.282, 8.438, 21.402], [8.254, 3.465, 25.415], [6.334, 9.031, 21.335], [8.968, 2.022, 17.93], [10.008, 2.172, 25.044], [3.007, 8.675, 23.472], [4.754, 3.469, 25.413], [1.259, 10.086, 23.955], [0.359, 7.175, 12.643], [0.704, 5.569, 18.791], [1.151, 9.56, 21.708], [1.612, 0.601, 19.636], [2.809, 9.464, 19.694], [8.26, 4.838, 23.945], [1.257, 6.273, 25.473], [10.004, 6.604, 21.166], [4.758, 1.03, 25.472], [6.505, 3.428, 23.458], [6.505, 8.676, 23.472], [7.358, 2.513, 19.845], [7.309, 8.576, 15.303], [1.258, 1.028, 25.474], [1.26, 3.467, 25.413], [6.234, 5.28, 19.749], [3.008, 7.42, 25.051], [5.03, 7.653, 20.888], [8.263, 6.272, 25.476], [10.008, 0.695, 23.664], [6.51, 0.701, 23.662], [2.185, 1.69, 21.065], [3.499, 6.731, 17.814], [7.901, 9.626, 12.824], [2.125, 7.134, 20.508], [10.009, 5.951, 23.658], [10.006, 8.672, 23.471], [4.758, 6.274, 25.471], [3.003, 0.023, 16.33], [8.256, 10.086, 23.957], [6.508, 2.176, 25.043], [6.685, 1.128, 17.703], [3.148, 3.436, 21.328], [10.044, 0.184, 19.884], [1.694, 1.463, 15.391], [3.009, 2.177, 25.041], [10.485, 3.038, 20.008], [3.006, 5.953, 23.657], [0.0, 8.325, 19.072], [1.427, 4.584, 21.783], [0.226, 0.197, 14.622], [8.258, 1.027, 25.477], [10.009, 7.419, 25.051], [1.258, 8.714, 25.427], [6.51, 7.422, 25.053], [8.683, 4.939, 18.834], [8.253, 8.713, 25.429], [2.922, 1.405, 18.359], [4.233, 1.898, 15.488], [10.327, 9.367, 11.519], [10.085, 6.018, 14.9], [4.842, 2.376, 20.698], [7.368, 6.57, 18.617], [0.975, 7.194, 16.828], [7.97, 7.977, 20.335], [1.11, 4.081, 14.459], [10.17, 4.714, 20.648], [7.575, 3.271, 17.509], [2.074, 4.154, 16.86], [6.656, 5.097, 17.21], [1.581, 9.545, 17.39], [6.318, 10.44, 19.887], [4.719, 4.641, 21.893], [9.404, 3.958, 16.424], [4.345, 9.115, 15.371], [6.162, 7.822, 17.861], [9.887, 8.725, 21.06], [9.919, 0.192, 16.309], [8.304, 9.939, 21.793], [10.564, 5.436, 16.817], [3.698, 8.712, 13.495], [8.894, 7.012, 17.202], [4.289, 4.664, 15.863], [3.364, 4.056, 13.082], [2.682, 3.357, 14.96], [4.091, 4.826, 17.77], [8.316, 7.188, 13.367], [8.227, 4.584, 21.74], [4.666, 9.974, 21.909], [6.326, 0.463, 15.044]]}, "run_times": ["melt and quench of 2 cells with the learned potential PET-MAD, 64 runs (176 atoms): 2,322 to 5,152 s each on 4 vCPUs (AMD EPYC, Intel Xeon).", "r²SCAN relaxation, 127 runs (176 atoms): 468 to 9,899 s each on 16 vCPUs (AMD EPYC, Intel Xeon).", "HSE06 single point, 4 runs (176 atoms): 691 to 1,403 s each on 16 vCPUs (AMD EPYC, Intel Xeon)."]}